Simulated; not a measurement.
{"formula": "PdPt8Al2", "space_group": "C2/m", "property": "Bader charges", "method": {"name": "r²SCAN, with Bader's analysis of the density", "program": "our DFT code", "known_error": "In our tests on over 100 crystals, our DFT code's and VASP's mean charges of an element differed by 0.01 e in the median, and by about 0.3 e at most, in perchlorates, where our DFT code's match a calculation with all the electrons."}, "notes": ["Sites are numbered by element in the order of the structure's list, and are given only where an element's atoms differ by 0.05 e or more.", "A Bader charge is not an oxidation state: in a salt it's usually smaller, and in an alloy it also counts how the atoms share the space.", "Our own script averages the atoms' charges, and gives any maximum of the density on a bond between two like atoms of a non-metal or metalloid to those atoms.", "Electrons between the atoms, as in an electride, count as an atom's unless the density has a maximum there.", "The values leave out spin–orbit coupling."], "values": {"mean_charges_e": {"Pd": 0.12, "Pt": -0.58, "Al": 2.25}, "charges_of_unlike_sites_e": {"Pt1": -0.62, "Pt2": -0.53, "Pt3": -0.84, "Pt4": -0.32}, "mean_basin_volumes_Å3": {"Pd": 14.3, "Pt": 17.6, "Al": 4.6}}, "structure": {"cell": {"a": 14.003, "b": 3.918, "c": 6.266, "beta": 107.26}, "sites": [["Pd", "2a", 0, 0, 0], ["Pt", "4i", 0.1002, 0, 0.4659], ["Pt", "4i", 0.1799, 0, 0.9246], ["Pt", "4i", 0.3501, 0, 0.7823], ["Pt", "4i", 0.4524, 0, 0.2734], ["Al", "4i", 0.2768, 0, 0.3463]], "relaxed_in": "r²SCAN", "starting_structure": "a calculated one from the Alexandria database"}, "ground_state": {"method": "r²SCAN", "program": "our DFT code", "energy_above_hull_meV_per_atom": 40, "magnetic_order": "none"}, "run_times": {"this_property": ["Our DFT code, r²SCAN single point with Bader charges (11 atoms, 600 k-points): 12 s on 16 vCPUs (AMD EPYC)."]}}